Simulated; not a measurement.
{"material": "BaZr₀.₅Sn₀.₅O₃/BaSnO₃ on LaInO₃(001)", "family": "junctions of perovskite oxides", "design": {"substrate": "LaInO3", "face": "001", "first": "BaZr0.5Sn0.5O3", "second": "BaSnO3"}, "junction": "BaZr₀.₅Sn₀.₅O₃/BaSnO₃ on LaInO₃(001)", "structure": "perovskite", "substrate": "LaInO₃", "face": "(001)", "method": {"program": "dft", "version": "0.2.0 for most permittivities and relaxations of superlattices", "settings": "PAW at 520 eV. Each layer is relaxed in r²SCAN as a strained bulk crystal. Its band edges are those of a dielectric-dependent hybrid, which is PBE0 with its share of exact exchange set once to the inverse of the layer's electronic permittivity in r²SCAN. r²SCAN adds the shifts from a finer k-mesh and from spin–orbit coupling. The potentials at the atoms of an r²SCAN superlattice line up the two layers, whose middles are held while the interfaces relax, and the barriers are the mean of its two interfaces'."}, "check_against_measurements": {"summary": "The barrier for holes was compared with five measured junctions (Schafranek et al., 2011; Treske et al., 2015; Baniecki et al., 2017; Kim et al., 2019; Hoffmann et al., 2026), which are too few for a verdict. Two of the five are photoemission values that their authors think 0.3 and 0.4 eV too small, and two more junctions were left out since laboratories disagree. Its mean error was 0.58 eV in a value, more than the measured values' mean size of 0.34 eV, and 0.43 eV in a change between two junctions, which beats predicting no change (0.73 eV) only through one of the five. Two barriers calculated as 1.1 eV were measured as 0.16 and 0.30 eV, and one calculated as −0.54 eV as 0.15 eV. HSE06, which hadn't been chosen beforehand, did better on the same five, with 0.37 eV in a value and 0.16 eV in a change. The barrier for electrons did worse than predicting no change, with a mean error of 1.2 eV on six junctions, whose values were derived from valence offsets and gaps, or from tunnelling fits that their authors call underestimates (Kim et al., 2017 and 2019; Cho et al., 2021). Alloys and the gaps are unchecked.", "properties": {"barrier for holes": {"bar": "missed, with too few cases, an error in a change of 0.43 eV, against a bar of 0.35 and 0.73 for predicting no change, and an error in a value of 0.58 eV, against a bar of 0.17", "least_change_taken_as_resolved": "0.75 eV"}}, "failed": {"barrier for electrons": "an error in a change of 0.83 eV, against a bar of 0.13 and 0.27 for predicting no change"}}, "warnings": "An alloy is one small ordered cell, the interfaces are undoped, and the atoms don't vibrate. Whether a layer could be grown, or would relax its strain, separate or take another structure, is untested. Each bulk layer keeps a centre of inversion, so a ferroelectric is calculated unpolarised. The superlattice's free planes can polarise. In five junctions with a titanate, barring their moves in the plane changed the r²SCAN line-up by up to 0.05 eV. Relaxed in the DFT code's r²SCAN, eleven alloys' lattice constants lay from 0.1% below to 0.8% above the interpolated ones, so an alloy's strains can be out by that much. Two B cations in equal amounts are in rock-salt order, whose gap may be far from a random alloy's. The layers share an AO plane at one interface and a BO₂ plane at the other, and the barriers are the mean of the two. Those planes leave no charge even where the cations' valences differ, so any electron gas is left out.", "definitions": "The barrier for electrons is the second layer's conduction edge less the first's, and that for holes is the first's valence edge less the second's. Of the four methods, the last is the result, and the only one that the check against measurements speaks of. The substrate only sets the lattice in the plane. Strain is positive under tension, against a lattice that in an alloy is interpolated linearly between calculated ones.", "barriers_from_the_first_layer_into_the_second_eV": {"r²SCAN": {"electrons": -3.309, "holes": -0.044}, "HSE06": {"electrons": -3.486, "holes": 0.009}, "dielectric-dependent hybrid": {"electrons": -3.534, "holes": -0.021}, "that hybrid with spin–orbit coupling": {"electrons": -3.531, "holes": -0.024}}, "calculated_alignment": "between straddling and staggered, as one barrier is under 0.1 eV", "layers": [{"material": "BaZr₀.₅Sn₀.₅O₃", "is_an_ordered_model_of_an_alloy": true, "strains_along_the_cell_vectors_in_the_plane_percent": [-0.95, -0.95], "principal_strains_in_the_plane_percent": [-0.95, -0.95], "strain_along_the_growth_percent": 0.5, "mean_bonds_A": {"Zr–O": 2.087, "Sn–O": 2.062}, "mean_B_O_B_angles_degrees": {"in the plane": 179.9, "across the plane": 179.9}, "electronic_permittivity_r2scan": 4.27, "share_of_exact_exchange": 0.234, "orbitals_of_the_edges_r2scan": {"valence": {"O 2p": 1.0}, "conduction": {"O 2s": 0.174, "O 2p": 0.116, "Zr 5s": 0.008, "Zr 4d": 0.288, "Sn 5s": 0.407, "Ba 5p": 0.006}}, "gap_eV": {"r²SCAN": 4.928, "HSE06": 5.999, "dielectric-dependent hybrid": 6.594, "that hybrid with spin–orbit coupling": 6.595}, "structure_before_relaxing_A": {"symbols": ["O", "O", "O", "O", "O", "O", "O", "O", "O", "O", "O", "O", "Zr", "Sn", "Sn", "Zr", "Ba", "Ba", "Ba", "Ba"], "cell": [[5.839, 0.0, 0.0], [0.0, 5.839, 0.0], [0.0, 0.0, 8.383877]], "positions": [[1.313775, 1.605725, -0.209617], [4.233275, 1.313775, 0.209617], [1.605725, 4.525225, -0.209617], [4.525225, 4.233275, 0.209617], [0.291922, 0.0, 2.095969], [2.627578, 2.9195, 2.095969], [1.313775, 1.605725, 4.401555], [4.233275, 1.313775, 3.982322], [1.605725, 4.525225, 4.401555], [4.525225, 4.233275, 3.982322], [-0.291922, 0.0, 6.287908], [3.211422, 2.9195, 6.287908], [0.0, 0.0, 0.0], [2.9195, 2.9195, 0.0], [0.0, 0.0, 4.191939], [2.9195, 2.9195, 4.191939], [2.9195, 0.0, 2.095969], [0.0, 2.9195, 2.095969], [2.9195, 0.0, 6.287908], [0.0, 2.9195, 6.287908]]}, "structure_after_relaxing_A": {"symbols": ["O", "O", "O", "O", "O", "O", "O", "O", "O", "O", "O", "O", "Zr", "Sn", "Sn", "Zr", "Ba", "Ba", "Ba", "Ba"], "cell": [[5.839, 0.0, 0.0], [0.0, 5.839, 0.0], [-0.000142, 0.0, 8.377991]], "positions": [[1.468896, 1.468956, 8.377075], [4.370051, 1.469044, 0.000917], [1.468807, 4.369956, 8.377075], [4.369962, 4.370044, 0.000916], [0.001109, 7.2e-05, 2.104693], [2.91832, 2.919572, 2.084303], [1.45048, 1.450456, 4.189912], [4.388467, 1.450544, 4.188079], [1.450391, 4.388456, 4.189912], [4.388378, 4.388544, 4.188079], [5.837749, -7.2e-05, 6.273298], [2.920538, 2.919428, 6.293689], [0.0, -0.0, 0.0], [2.9195, 2.9195, 0.0], [-7.1e-05, -0.0, 4.188996], [2.919429, 2.9195, 4.188996], [2.919448, -4.6e-05, 2.094491], [-1.9e-05, 2.919454, 2.094505], [2.91941, 4.6e-05, 6.283501], [-0.000123, 2.919546, 6.283486]]}}, {"material": "BaSnO₃", "is_an_ordered_model_of_an_alloy": false, "strains_along_the_cell_vectors_in_the_plane_percent": [-0.05, -0.05], "principal_strains_in_the_plane_percent": [-0.05, -0.05], "strain_along_the_growth_percent": 0.04, "mean_bonds_A": {"Sn–O": 2.065}, "mean_B_O_B_angles_degrees": {"in the plane": 180.0, "across the plane": 180.0}, "electronic_permittivity_r2scan": 4.34, "share_of_exact_exchange": 0.23, "orbitals_of_the_edges_r2scan": {"valence": {"O 2p": 1.0}, "conduction": {"O 2s": 0.264, "Sn 5s": 0.685, "Ba 5s": 0.006, "Ba 6s": 0.045}}, "gap_eV": {"r²SCAN": 1.575, "HSE06": 2.523, "dielectric-dependent hybrid": 3.039, "that hybrid with spin–orbit coupling": 3.041}, "structure_before_relaxing_A": {"symbols": ["O", "O", "O", "O", "O", "O", "O", "O", "O", "O", "O", "O", "Sn", "Sn", "Sn", "Sn", "Ba", "Ba", "Ba", "Ba"], "cell": [[5.839, 0.0, 0.0], [0.0, 5.839, 0.0], [0.0, 0.0, 8.264547]], "positions": [[1.313775, 1.605725, -0.20661], [4.233275, 1.313775, 0.20661], [1.605725, 4.525225, -0.20661], [4.525225, 4.233275, 0.20661], [0.291956, 0.0, 2.066137], [2.627544, 2.9195, 2.066137], [1.313775, 1.605725, 4.338883], [4.233275, 1.313775, 3.925664], [1.605725, 4.525225, 4.338883], [4.525225, 4.233275, 3.925664], [-0.291956, 0.0, 6.19841], [3.211456, 2.9195, 6.19841], [0.0, 0.0, 0.0], [2.9195, 2.9195, 0.0], [0.0, 0.0, 4.132273], [2.9195, 2.9195, 4.132273], [2.9195, 0.0, 2.066137], [0.0, 2.9195, 2.066137], [2.9195, 0.0, 6.19841], [0.0, 2.9195, 6.19841]]}, "structure_after_relaxing_A": {"symbols": ["O", "O", "O", "O", "O", "O", "O", "O", "O", "O", "O", "O", "Sn", "Sn", "Sn", "Sn", "Ba", "Ba", "Ba", "Ba"], "cell": [[5.839, 0.0, 0.0], [0.0, 5.839, 0.0], [0.0, 0.0, 8.265329]], "positions": [[1.459652, 1.459861, 8.26521], [4.379152, 1.459639, 0.000119], [1.459848, 4.379361, 8.26521], [4.379348, 4.379139, 0.000119], [0.000315, 0.000118, 2.066332], [2.919185, 2.919618, 2.066332], [1.459652, 1.459861, 4.132784], [4.379152, 1.459639, 4.132545], [1.459848, 4.379361, 4.132784], [4.379348, 4.379139, 4.132545], [5.838685, -0.000118, 6.198997], [2.919815, 2.919382, 6.198997], [-0.0, 0.0, -0.0], [2.9195, 2.9195, -0.0], [0.0, 0.0, 4.132664], [2.9195, 2.9195, 4.132664], [2.919595, 0.000166, 2.066332], [-9.5e-05, 2.919666, 2.066332], [2.919405, -0.000166, 6.198997], [9.5e-05, 2.919334, 6.198997]]}}], "superlattice": {"thicknesses_A": {"BaSnO₃": 22.7, "BaZr₀.₅Sn₀.₅O₃": 27.2}, "atoms_held": [1, 3, 6, 8, 11, 14, 17, 20, 23, 26, 29, 31, 34, 36, 39, 42, 45, 48, 51, 53, 56, 59, 63, 66, 70, 73, 76, 79, 82, 85, 89, 92, 95, 98, 102, 105, 108, 111, 115, 118], "structure_before_relaxing_A": {"symbols": ["O", "O", "O", "O", "O", "O", "O", "O", "O", "O", "O", "O", "O", "O", "O", "O", "O", "O", "O", "O", "O", "O", "O", "O", "O", "O", "O", "O", "O", "O", "O", "O", "O", "Sn", "Sn", "Sn", "Sn", "Sn", "Sn", "Sn", "Sn", "Sn", "Sn", "Sn", "Ba", "Ba", "Ba", "Ba", "Ba", "Ba", "Ba", "Ba", "Ba", "Ba", "Ba", "O", "O", "O", "O", "O", "O", "O", "O", "O", "O", "O", "O", "O", "O", "O", "O", "O", "O", "O", "O", "O", "O", "O", "O", "O", "O", "O", "O", "O", "O", "O", "O", "O", "O", "O", "O", "O", "O", "O", "Zr", "Zr", "Zr", "Sn", "Sn", "Sn", "Sn", "Sn", "Sn", "Sn", "Zr", "Zr", "Zr", "Ba", "Ba", "Ba", "Ba", "Ba", "Ba", "Ba", "Ba", "Ba", "Ba", "Ba", "Ba", "Ba"], "cell": [[5.839, 0.0, 0.0], [0.0, 5.839, 0.0], [-0.000462, 0.0, 49.958125]], "positions": [[1.45919, 1.459861, 49.958007], [1.459652, 1.459861, 8.26521], [1.459652, 1.459861, 16.530539], [4.379152, 1.459639, 8.265448], [4.379152, 1.459639, 16.530777], [1.459387, 4.379361, 49.958007], [1.459848, 4.379361, 8.26521], [1.459848, 4.379361, 16.530539], [4.379348, 4.379139, 8.265448], [4.379348, 4.379139, 16.530777], [0.000315, 0.000118, 2.066332], [0.000315, 0.000118, 10.331661], [0.000315, 0.000118, 18.59699], [2.919185, 2.919618, 2.066332], [2.919185, 2.919618, 10.331661], [2.919185, 2.919618, 18.59699], [1.459652, 1.459861, 4.132784], [1.459652, 1.459861, 12.398113], [1.459652, 1.459861, 20.663442], [4.379152, 1.459639, 4.132545], [4.379152, 1.459639, 12.397874], [4.379152, 1.459639, 20.663203], [1.459848, 4.379361, 4.132784], [1.459848, 4.379361, 12.398113], [1.459848, 4.379361, 20.663442], [4.379348, 4.379139, 4.132545], [4.379348, 4.379139, 12.397874], [4.379348, 4.379139, 20.663203], [5.838685, 5.838882, 6.198997], [5.838685, 5.838882, 14.464326], [2.919815, 2.919382, 6.198997], [2.919815, 2.919382, 14.464326], [2.919815, 2.919382, 22.729655], [0.0, 0.0, 0.0], [0.0, 0.0, 8.265329], [0.0, 0.0, 16.530658], [2.9195, 2.9195, 8.265329], [2.9195, 2.9195, 16.530658], [0.0, 0.0, 4.132664], [0.0, 0.0, 12.397993], [0.0, 0.0, 20.663322], [2.9195, 2.9195, 4.132664], [2.9195, 2.9195, 12.397993], [2.9195, 2.9195, 20.663322], [2.919595, 0.000166, 2.066332], [2.919595, 0.000166, 10.331661], [2.919595, 0.000166, 18.59699], [5.838905, 2.919666, 2.066332], [-9.5e-05, 2.919666, 10.331661], [-9.5e-05, 2.919666, 18.59699], [2.919405, 5.838834, 6.198997], [2.919405, 5.838834, 14.464326], [9.5e-05, 2.919334, 6.198997], [9.5e-05, 2.919334, 14.464326], [9.5e-05, 2.919334, 22.729655], [1.469003, 1.468956, 24.823236], [1.468861, 1.468956, 33.201227], [1.468718, 1.468956, 41.579218], [4.370016, 1.469044, 24.825069], [4.369874, 1.469044, 33.20306], [4.369731, 1.469044, 41.581051], [4.370051, 1.469044, 0.000917], [1.468914, 4.369956, 24.823236], [1.468772, 4.369956, 33.201227], [1.46863, 4.369956, 41.579218], [4.369926, 4.370044, 24.825068], [4.369784, 4.370044, 33.203059], [4.369642, 4.370044, 41.58105], [4.369962, 4.370044, 0.000916], [0.001074, 7.2e-05, 26.928845], [0.000932, 7.2e-05, 35.306836], [0.00079, 7.2e-05, 43.684827], [2.918285, 2.919572, 26.908455], [2.918142, 2.919572, 35.286446], [2.918, 2.919572, 43.664437], [1.450444, 1.450456, 29.014064], [1.450302, 1.450456, 37.392055], [1.450161, 1.450456, 45.770046], [4.388431, 1.450544, 29.012231], [4.38829, 1.450544, 37.390222], [4.388147, 1.450544, 45.768213], [1.450356, 4.388456, 29.014064], [1.450214, 4.388456, 37.392055], [1.450072, 4.388456, 45.770046], [4.388342, 4.388544, 29.012231], [4.3882, 4.388544, 37.390222], [4.388058, 4.388544, 45.768213], [5.837856, 5.838928, 22.719459], [5.837714, 5.838928, 31.09745], [5.837572, 5.838928, 39.475441], [5.83743, 5.838928, 47.853432], [2.920502, 2.919428, 31.117841], [2.92036, 2.919428, 39.495832], [2.920219, 2.919428, 47.873823], [-3.5e-05, 0.0, 24.824152], [-0.000177, 0.0, 33.202143], [-0.000319, 0.0, 41.580134], [2.919464, 2.9195, 24.824152], [2.919323, 2.9195, 33.202143], [2.919181, 2.9195, 41.580134], [2.9195, 2.9195, -0.0], [-0.000106, 0.0, 29.013148], [-0.000248, 0.0, 37.391139], [-0.00039, 0.0, 45.76913], [2.919394, 2.9195, 29.013148], [2.919251, 2.9195, 37.391139], [2.91911, 2.9195, 45.76913], [2.919412, 5.838954, 26.918643], [2.91927, 5.838954, 35.296634], [2.919128, 5.838954, 43.674625], [-5.4e-05, 2.919454, 26.918657], [-0.000196, 2.919454, 35.296648], [-0.000338, 2.919454, 43.674639], [2.919516, 4.6e-05, 22.729662], [2.919374, 4.6e-05, 31.107653], [2.919232, 4.6e-05, 39.485644], [2.91909, 4.6e-05, 47.863635], [-0.000158, 2.919546, 31.107638], [-0.0003, 2.919546, 39.485629], [-0.000442, 2.919546, 47.86362]]}, "structure_after_relaxing_A": {"symbols": ["O", "O", "O", "O", "O", "O", "O", "O", "O", "O", "O", "O", "O", "O", "O", "O", "O", "O", "O", "O", "O", "O", "O", "O", "O", "O", "O", "O", "O", "O", "O", "O", "O", "Sn", "Sn", "Sn", "Sn", "Sn", "Sn", "Sn", "Sn", "Sn", "Sn", "Sn", "Ba", "Ba", "Ba", "Ba", "Ba", "Ba", "Ba", "Ba", "Ba", "Ba", "Ba", "O", "O", "O", "O", "O", "O", "O", "O", "O", "O", "O", "O", "O", "O", "O", "O", "O", "O", "O", "O", "O", "O", "O", "O", "O", "O", "O", "O", "O", "O", "O", "O", "O", "O", "O", "O", "O", "O", "O", "Zr", "Zr", "Zr", "Sn", "Sn", "Sn", "Sn", "Sn", "Sn", "Sn", "Zr", "Zr", "Zr", "Ba", "Ba", "Ba", "Ba", "Ba", "Ba", "Ba", "Ba", "Ba", "Ba", "Ba", "Ba", "Ba"], "cell": [[5.839, 0.0, 0.0], [0.0, 5.839, 0.0], [-0.000462, 0.0, 49.958125]], "positions": [[1.456576, 1.459825, 49.946817], [1.459652, 1.459861, 8.26521], [1.459528, 1.459723, 16.529384], [4.379152, 1.459639, 8.265448], [4.379294, 1.459513, 16.529702], [1.456773, 4.379397, 49.946817], [1.459848, 4.379361, 8.26521], [1.459724, 4.379499, 16.529384], [4.379348, 4.379139, 8.265448], [4.37949, 4.379265, 16.529702], [-0.000897, 0.000118, 2.06011], [0.000315, 0.000118, 10.331661], [0.000279, 0.000118, 18.592738], [2.918412, 2.919618, 2.061316], [2.919185, 2.919618, 10.331661], [2.919439, 2.919618, 18.593403], [1.459753, 1.459828, 4.128341], [1.459652, 1.459861, 12.398113], [1.460618, 1.460593, 20.661495], [4.379076, 1.459847, 4.128128], [4.379152, 1.459639, 12.397874], [4.378681, 1.460339, 20.661336], [1.459949, 4.379394, 4.128341], [1.459848, 4.379361, 12.398113], [1.460814, 4.378629, 20.661495], [4.379272, 4.378931, 4.128128], [4.379348, 4.379139, 12.397874], [4.378877, 4.378439, 20.661336], [5.838935, 5.838882, 6.196868], [5.838685, 5.838882, 14.464326], [2.919717, 2.919382, 6.197444], [2.919815, 2.919382, 14.464326], [2.919418, 2.919382, 22.726706], [-0.000515, 0.0, -0.011197], [0.0, 0.0, 8.265329], [-2.4e-05, 0.0, 16.52833], [2.9195, 2.9195, 8.265329], [2.919544, 2.9195, 16.529642], [-5.3e-05, 0.0, 4.128191], [-0.0, 0.0, 12.397993], [0.000375, 0.0, 20.655294], [2.919386, 2.9195, 4.129585], [2.9195, 2.9195, 12.397993], [2.919879, 2.9195, 20.660928], [2.919066, 0.000166, 2.061123], [2.919595, 0.000166, 10.331661], [2.919592, 0.000166, 18.593097], [5.838572, 2.919666, 2.061113], [-9.5e-05, 2.919666, 10.331661], [0.00026, 2.919666, 18.593088], [2.919445, 5.838834, 6.197162], [2.919405, 5.838834, 14.464326], [-2.1e-05, 2.919334, 6.197167], [9.5e-05, 2.919334, 14.464326], [0.000326, 2.919334, 22.716203], [1.46992, 1.469665, 24.821389], [1.468861, 1.468956, 33.201227], [1.469147, 1.46911, 41.584568], [4.369479, 1.469773, 24.820777], [4.369874, 1.469044, 33.20306], [4.369752, 1.469279, 41.5855], [4.378157, 1.45839, -0.011285], [1.469831, 4.369247, 24.821389], [1.468772, 4.369956, 33.201227], [1.469059, 4.369802, 41.584568], [4.369389, 4.369315, 24.820776], [4.369784, 4.370044, 33.203059], [4.369663, 4.369809, 41.585499], [4.378068, 4.380698, -0.011286], [-0.000118, 7.2e-05, 26.925136], [0.000932, 7.2e-05, 35.306836], [-0.000124, 7.2e-05, 43.693764], [2.91993, 2.919572, 26.904935], [2.918142, 2.919572, 35.286446], [2.919164, 2.919572, 43.674442], [1.450402, 1.450199, 29.010851], [1.450302, 1.450456, 37.392055], [1.449731, 1.449652, 45.781007], [4.388793, 1.450406, 29.010723], [4.38829, 1.450544, 37.390222], [4.389131, 1.449951, 45.7812], [1.450314, 4.388713, 29.010851], [1.450214, 4.388456, 37.392055], [1.449642, 4.38926, 45.781007], [4.388704, 4.388682, 29.010723], [4.3882, 4.388544, 37.390222], [4.389042, 4.389137, 45.7812], [5.83914, 5.838928, 22.71598], [5.838567, 5.838928, 31.096224], [5.837572, 5.838928, 39.475441], [5.837427, 5.838928, 47.879106], [2.920112, 2.919428, 31.116618], [2.92036, 2.919428, 39.495832], [2.917903, 2.919428, 47.89033], [5.5e-05, 0.0, 24.82337], [-0.000177, 0.0, 33.202143], [-0.000273, 0.0, 41.585487], [2.919615, 2.9195, 24.81962], [2.919323, 2.9195, 33.202143], [2.919393, 2.9195, 41.584679], [2.918982, 2.9195, -0.005452], [-0.000147, 0.0, 29.011539], [-0.000248, 0.0, 37.391139], [5e-05, 0.0, 45.782599], [2.919453, 2.9195, 29.010439], [2.919251, 2.9195, 37.391139], [2.919545, 2.9195, 45.778743], [2.919553, 5.838954, 26.913857], [2.91927, 5.838954, 35.296634], [2.919617, 5.838954, 43.684838], [-0.000197, 2.919454, 26.913846], [-0.000196, 2.919454, 35.296648], [-0.000152, 2.919454, 43.684816], [2.919881, 4.6e-05, 22.716203], [2.919266, 4.6e-05, 31.106291], [2.919232, 4.6e-05, 39.485644], [2.918986, 4.6e-05, 47.889842], [-0.000133, 2.919546, 31.106303], [-0.0003, 2.919546, 39.485629], [-0.000598, 2.919546, 47.889853]]}}, "run_times": ["r²SCAN relaxation of a strained layer in the DFT code, 4 runs (20 atoms): 23 to 69 s each on 16 vCPUs (AMD EPYC, Intel Xeon).", "r²SCAN bands and permittivity of a strained layer in the DFT code, 2 runs (20 atoms): 114 to 116 s each on 16 vCPUs (Intel Xeon).", "r²SCAN, HSE06, dielectric-dependent hybrid and spin–orbit levels of a strained layer in the DFT code, 2 runs (20 atoms): 168 to 182 s each on 16 vCPUs (AMD EPYC, Intel Xeon).", "r²SCAN relaxation of the superlattice (120 atoms): 315 s on 16 vCPUs (Intel Xeon)."]}